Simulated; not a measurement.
{"formula": "C11H9NO2", "space_group": "P-1", "property": "Bader charges", "method": {"name": "r²SCAN+rVV10, with Bader's analysis of the density", "program": "our DFT code", "known_error": "In our tests on over 100 crystals, our DFT code's and VASP's mean charges of an element differed by 0.01 e in the median, and by about 0.3 e at most, in perchlorates, where our DFT code's match a calculation with all the electrons."}, "notes": ["Sites are numbered by element in the order of the structure's list, and are given only where an element's atoms differ by 0.05 e or more.", "A Bader charge is not an oxidation state: in a salt it's usually smaller, and in an alloy it also counts how the atoms share the space.", "Our own script averages the atoms' charges, and gives any maximum of the density on a bond between two like atoms of a non-metal or metalloid to those atoms."], "caution": "The crystal's structure or ground state is in some doubt; see the notes after the results.", "values": {"mean_charges_e": {"C": 0.26, "H": 0.08, "O": -1.18, "N": -1.24}, "charges_of_unlike_sites_e": {"C1": -0.05, "C2": -0.05, "C3": 1.57, "C4": -0.05, "C5": -0.04, "C6": 0.87, "C7": 0.66, "C8": 0.06, "C9": -0.03, "C10": -0.07, "C11": 0.01, "H1": 0.08, "H2": 0.04, "H3": 0.08, "H4": 0.08, "H5": 0.12, "H6": 0.08, "H7": 0.05, "H8": 0.08, "H9": 0.09, "O1": -1.14, "O2": -1.22}, "mean_basin_volumes_Å3": {"C": 9.7, "H": 6.1, "O": 16.5, "N": 15.7}}, "structure": {"cell": {"a": 5.803, "b": 7.298, "c": 10.466, "alpha": 100.73, "beta": 97.68, "gamma": 100.92}, "sites": [["C", "2i", -0.0333, 0.1206, 0.1697], ["C", "2i", -0.0175, 0.0729, 0.293], ["C", "2i", 0.0726, 0.6414, 0.245], ["C", "2i", 0.1646, 0.2279, 0.1353], ["C", "2i", 0.1938, 0.1342, 0.383], ["C", "2i", 0.3178, 0.6962, 0.4353], ["C", "2i", 0.32, 0.7258, 0.2355], ["C", "2i", 0.3758, 0.6902, 0.5637], ["C", "2i", 0.3944, 0.7648, 0.1123], ["C", "2i", 0.3783, 0.2865, 0.2241], ["C", "2i", 0.3961, 0.2421, 0.3499], ["H", "2i", 0.1717, 1.0128, 0.6814], ["H", "2i", 0.2, 0.926, 0.8994], ["H", "2i", 0.151, 0.2672, 0.04], ["H", "2i", 0.2059, 0.0989, 0.4793], ["H", "2i", 0.2303, 0.6225, 0.6059], ["H", "2i", 0.2827, 0.6619, 0.027], ["H", "2i", 0.3723, 0.9078, 0.1027], ["H", "2i", 0.419, 0.241, 0.8859], ["H", "2i", 0.466, 0.6296, 0.8016], ["O", "2i", 0.0816, 0.6249, 0.3736], ["O", "2i", 0.1087, 0.4081, 0.8361], ["N", "2i", 0.4576, 0.7571, 0.3497]], "relaxed_in": "r²SCAN+rVV10", "starting_structure": "a measured one from the Crystallography Open Database"}, "ground_state": {"method": "r²SCAN+rVV10", "program": "our DFT code", "energy_above_hull_meV_per_atom": 225, "magnetic_order": "none"}, "notes_on_the_results": {"notes": ["The remaining notes are on the crystal's structure and ground state.", "Its volume ends 7% smaller than in the measured structure from which it began. The calculation leaves out thermal and zero-point expansion.", "In our tests on crystals of molecules, so narrow a gap in r²SCAN+rVV10 was typically 25 to 40% narrower than HSE06's, which may itself be too narrow."]}, "run_times": {"this_property": ["Our DFT code, r²SCAN+rVV10 single point with Bader charges (46 atoms, 105 k-points): 27 s on 16 vCPUs (AMD EPYC)."]}}